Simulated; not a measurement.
{"series": "A film of a polar (Pca2₁) fluorite-type crystal (001), 8 cation planes thick, at the polar bulk's lattice, between W(110) electrodes, with 1/2 O added and 1/2 H added for each outermost cation at the top face", "what_changes": "the film", "about": "These values are gathered from the members' own records, and the series may have further members that aren't given here. A pair of members is compared in the methods that have both. The methods disagree on it if two put it in opposite orders, each by more than any stated margin, and it's otherwise too close to tell if one is within that margin. Signs are counted likewise. A percentage is null where the mean size is within the margin. Agreement between methods doesn't show that they're right.", "quantities": [{"quantity": "the electron barrier at the top electrode, with the polarisation pointing towards it, with HSE06's band edges, in eV", "methods_and_checks": ["Each is a shorted, periodic stack at 0 K, relaxed in r²SCAN+rVV10 in VASP from one domain, with interfaces that the learned potential PET-MAD proposed. The other methods are single points on that structure. The electrodes are strained onto the film, by amounts and in cells that can differ between members. An alloy is one ordered arrangement. A stack with an electrode of pure Fe, Co or Ni has collinear spin, and any other has no spin, even if it's magnetic. A barrier is the distance from the Fermi level to the film's band edge, extrapolated to its outermost cations along the straight line of the electrostatic potential at its middle's atoms, whose slope is the field. In a polar (001) fluorite that line is fitted with a tail from each face, which falls to 31% a plane, so its field is the one that the middle would have without the faces' distortions. The values with HSE06's edges are r²SCAN+rVV10's, moved by HSE06's shift of the edge in the film's bulk, so for one bulk their changes are r²SCAN+rVV10's own. These ideal interfaces miss our marks against measured ones, which are rough, oxidised and full of defects. Our 52 barriers with HSE06's edges are a mean of 0.6 eV (28%) off, counting three that we couldn't calculate as wholly wrong, and their changes between electrodes 0.47 eV (94%), with 71% of signs right. In GaN the Fermi level always came out too near the valence band, by up to 1.2 eV. In our own tests, HSE06 in the whole stack differed from its edges alone by a mean of 0.15 eV, and by up to 0.7 (25%). An electrode twice as thick moved two stacks' barriers by up to 0.07 eV (3%), and Quantum ESPRESSO matched VASP's PBEsol barriers to a mean of 0.01 eV (under 1%). Faces of nearly the same energy can have very different barriers, and the search can miss a lower one. Between HfO₂, Hf₀.₅Zr₀.₅O₂ and ZrO₂ on one electrode, beyond the usual shift between those films, 30% of the barriers differed by over 0.25 eV (14% of their mean), and the worst by 2.5 eV, which can reverse the change on switching. So such a difference may come from the face that was found, and not from the film or electrode."], "members": [{"member": "HfO₂", "note": "Its cell has 79 Å², with an electrode strained by up to 2%. It has doubts on the k-mesh.", "HSE06's edges on r²SCAN+rVV10's line-up": 2.5}, {"member": "Hf₀.₅Zr₀.₅O₂", "note": "Its cell has 79 Å², with an electrode strained by up to 2%.", "HSE06's edges on r²SCAN+rVV10's line-up": 2.1}, {"member": "ZrO₂", "note": "Its cell has 80 Å², with an electrode strained by up to 3%.", "HSE06's edges on r²SCAN+rVV10's line-up": 1.73}]}, {"quantity": "the electron barrier at the top electrode, with the polarisation pointing towards it, in eV", "methods_and_checks": ["Each is a shorted, periodic stack at 0 K, relaxed in r²SCAN+rVV10 in VASP from one domain, with interfaces that the learned potential PET-MAD proposed. The other methods are single points on that structure. The electrodes are strained onto the film, by amounts and in cells that can differ between members. An alloy is one ordered arrangement. A stack with an electrode of pure Fe, Co or Ni has collinear spin, and any other has no spin, even if it's magnetic. A barrier is the distance from the Fermi level to the film's band edge, extrapolated to its outermost cations along the straight line of the electrostatic potential at its middle's atoms, whose slope is the field. In a polar (001) fluorite that line is fitted with a tail from each face, which falls to 31% a plane, so its field is the one that the middle would have without the faces' distortions. These ideal interfaces miss our marks against measured ones, which are rough, oxidised and full of defects. Our 52 barriers with HSE06's edges are a mean of 0.6 eV (28%) off, counting three that we couldn't calculate as wholly wrong, and their changes between electrodes 0.47 eV (94%), with 71% of signs right. In GaN the Fermi level always came out too near the valence band, by up to 1.2 eV. In our own tests, HSE06 in the whole stack differed from its edges alone by a mean of 0.15 eV, and by up to 0.7 (25%). An electrode twice as thick moved two stacks' barriers by up to 0.07 eV (3%), and Quantum ESPRESSO matched VASP's PBEsol barriers to a mean of 0.01 eV (under 1%). Faces of nearly the same energy can have very different barriers, and the search can miss a lower one. Between HfO₂, Hf₀.₅Zr₀.₅O₂ and ZrO₂ on one electrode, beyond the usual shift between those films, 30% of the barriers differed by over 0.25 eV (14% of their mean), and the worst by 2.5 eV, which can reverse the change on switching. So such a difference may come from the face that was found, and not from the film or electrode."], "members": [{"member": "HfO₂", "note": "Its cell has 79 Å², with an electrode strained by up to 2%. It has doubts on the k-mesh.", "r²SCAN+rVV10": 2.07, "PBEsol": 1.8, "LDA": 1.73, "RPBE": 1.93, "TASK": 2.56}, {"member": "Hf₀.₅Zr₀.₅O₂", "note": "Its cell has 79 Å², with an electrode strained by up to 2%.", "r²SCAN+rVV10": 1.68, "PBEsol": 1.45, "LDA": 1.4, "RPBE": 1.5, "TASK": 2.01}, {"member": "ZrO₂", "note": "Its cell has 80 Å², with an electrode strained by up to 3%.", "r²SCAN+rVV10": 1.32, "PBEsol": 1.11, "LDA": 1.08, "RPBE": 1.16, "TASK": 1.61}], "agreement": {"margin": 0.05, "all methods": {"on_each_member's_sign": {"agree": 3, "disagree": 0}, "on_each_pair's_order": {"agree": 3, "disagree": 0}}, "PBEsol against r²SCAN+rVV10": {"on_each_member's_sign": {"agree": 3, "disagree": 0}, "on_each_pair's_order": {"agree": 3, "disagree": 0}, "mean_difference": -0.237, "mean_absolute_difference_as_percent_of_the_mean_size": 14.0, "mean_absolute_difference_in_changes_between_members_as_percent_of_their_mean_size": 8.0}, "LDA against r²SCAN+rVV10": {"on_each_member's_sign": {"agree": 3, "disagree": 0}, "on_each_pair's_order": {"agree": 3, "disagree": 0}, "mean_difference": -0.287, "mean_absolute_difference_as_percent_of_the_mean_size": 17.0, "mean_absolute_difference_in_changes_between_members_as_percent_of_their_mean_size": 13.3}, "RPBE against r²SCAN+rVV10": {"on_each_member's_sign": {"agree": 3, "disagree": 0}, "on_each_pair's_order": {"agree": 3, "disagree": 0}, "mean_difference": -0.16, "mean_absolute_difference_as_percent_of_the_mean_size": 9.5, "mean_absolute_difference_in_changes_between_members_as_percent_of_their_mean_size": 5.3}, "TASK against r²SCAN+rVV10": {"on_each_member's_sign": {"agree": 3, "disagree": 0}, "on_each_pair's_order": {"agree": 3, "disagree": 0}, "mean_difference": 0.37, "mean_absolute_difference_as_percent_of_the_mean_size": 21.9, "mean_absolute_difference_in_changes_between_members_as_percent_of_their_mean_size": 26.7}}}, {"quantity": "the electron barrier at the top electrode, with the polarisation pointing away from it, with HSE06's band edges, in eV", "methods_and_checks": ["Each is a shorted, periodic stack at 0 K, relaxed in r²SCAN+rVV10 in VASP from one domain, with interfaces that the learned potential PET-MAD proposed. The other methods are single points on that structure. The electrodes are strained onto the film, by amounts and in cells that can differ between members. An alloy is one ordered arrangement. A stack with an electrode of pure Fe, Co or Ni has collinear spin, and any other has no spin, even if it's magnetic. A barrier is the distance from the Fermi level to the film's band edge, extrapolated to its outermost cations along the straight line of the electrostatic potential at its middle's atoms, whose slope is the field. In a polar (001) fluorite that line is fitted with a tail from each face, which falls to 31% a plane, so its field is the one that the middle would have without the faces' distortions. The values with HSE06's edges are r²SCAN+rVV10's, moved by HSE06's shift of the edge in the film's bulk, so for one bulk their changes are r²SCAN+rVV10's own. These ideal interfaces miss our marks against measured ones, which are rough, oxidised and full of defects. Our 52 barriers with HSE06's edges are a mean of 0.6 eV (28%) off, counting three that we couldn't calculate as wholly wrong, and their changes between electrodes 0.47 eV (94%), with 71% of signs right. In GaN the Fermi level always came out too near the valence band, by up to 1.2 eV. In our own tests, HSE06 in the whole stack differed from its edges alone by a mean of 0.15 eV, and by up to 0.7 (25%). An electrode twice as thick moved two stacks' barriers by up to 0.07 eV (3%), and Quantum ESPRESSO matched VASP's PBEsol barriers to a mean of 0.01 eV (under 1%). Faces of nearly the same energy can have very different barriers, and the search can miss a lower one. Between HfO₂, Hf₀.₅Zr₀.₅O₂ and ZrO₂ on one electrode, beyond the usual shift between those films, 30% of the barriers differed by over 0.25 eV (14% of their mean), and the worst by 2.5 eV, which can reverse the change on switching. So such a difference may come from the face that was found, and not from the film or electrode."], "members": [{"member": "HfO₂", "note": "Its cell has 79 Å², with an electrode strained by up to 2%. It has doubts on the k-mesh.", "HSE06's edges on r²SCAN+rVV10's line-up": 2.48}, {"member": "Hf₀.₅Zr₀.₅O₂", "note": "Its cell has 79 Å², with an electrode strained by up to 2%.", "HSE06's edges on r²SCAN+rVV10's line-up": 2.03}, {"member": "ZrO₂", "note": "Its cell has 80 Å², with an electrode strained by up to 3%.", "HSE06's edges on r²SCAN+rVV10's line-up": 1.85}]}, {"quantity": "the electron barrier at the top electrode, with the polarisation pointing away from it, in eV", "methods_and_checks": ["Each is a shorted, periodic stack at 0 K, relaxed in r²SCAN+rVV10 in VASP from one domain, with interfaces that the learned potential PET-MAD proposed. The other methods are single points on that structure. The electrodes are strained onto the film, by amounts and in cells that can differ between members. An alloy is one ordered arrangement. A stack with an electrode of pure Fe, Co or Ni has collinear spin, and any other has no spin, even if it's magnetic. A barrier is the distance from the Fermi level to the film's band edge, extrapolated to its outermost cations along the straight line of the electrostatic potential at its middle's atoms, whose slope is the field. In a polar (001) fluorite that line is fitted with a tail from each face, which falls to 31% a plane, so its field is the one that the middle would have without the faces' distortions. These ideal interfaces miss our marks against measured ones, which are rough, oxidised and full of defects. Our 52 barriers with HSE06's edges are a mean of 0.6 eV (28%) off, counting three that we couldn't calculate as wholly wrong, and their changes between electrodes 0.47 eV (94%), with 71% of signs right. In GaN the Fermi level always came out too near the valence band, by up to 1.2 eV. In our own tests, HSE06 in the whole stack differed from its edges alone by a mean of 0.15 eV, and by up to 0.7 (25%). An electrode twice as thick moved two stacks' barriers by up to 0.07 eV (3%), and Quantum ESPRESSO matched VASP's PBEsol barriers to a mean of 0.01 eV (under 1%). Faces of nearly the same energy can have very different barriers, and the search can miss a lower one. Between HfO₂, Hf₀.₅Zr₀.₅O₂ and ZrO₂ on one electrode, beyond the usual shift between those films, 30% of the barriers differed by over 0.25 eV (14% of their mean), and the worst by 2.5 eV, which can reverse the change on switching. So such a difference may come from the face that was found, and not from the film or electrode."], "members": [{"member": "HfO₂", "note": "Its cell has 79 Å², with an electrode strained by up to 2%. It has doubts on the k-mesh.", "r²SCAN+rVV10": 2.06, "PBEsol": 1.74, "LDA": 1.66, "RPBE": 1.88, "TASK": 2.59}, {"member": "Hf₀.₅Zr₀.₅O₂", "note": "Its cell has 79 Å², with an electrode strained by up to 2%.", "r²SCAN+rVV10": 1.61, "PBEsol": 1.33, "LDA": 1.29, "RPBE": 1.39, "TASK": 1.98}, {"member": "ZrO₂", "note": "Its cell has 80 Å², with an electrode strained by up to 3%.", "r²SCAN+rVV10": 1.44, "PBEsol": 1.17, "LDA": 1.13, "RPBE": 1.22, "TASK": 1.78}], "agreement": {"margin": 0.05, "all methods": {"on_each_member's_sign": {"agree": 3, "disagree": 0}, "on_each_pair's_order": {"agree": 3, "disagree": 0}}, "PBEsol against r²SCAN+rVV10": {"on_each_member's_sign": {"agree": 3, "disagree": 0}, "on_each_pair's_order": {"agree": 3, "disagree": 0}, "mean_difference": -0.29, "mean_absolute_difference_as_percent_of_the_mean_size": 17.0, "mean_absolute_difference_in_changes_between_members_as_percent_of_their_mean_size": 8.1}, "LDA against r²SCAN+rVV10": {"on_each_member's_sign": {"agree": 3, "disagree": 0}, "on_each_pair's_order": {"agree": 3, "disagree": 0}, "mean_difference": -0.343, "mean_absolute_difference_as_percent_of_the_mean_size": 20.2, "mean_absolute_difference_in_changes_between_members_as_percent_of_their_mean_size": 14.5}, "RPBE against r²SCAN+rVV10": {"on_each_member's_sign": {"agree": 3, "disagree": 0}, "on_each_pair's_order": {"agree": 3, "disagree": 0}, "mean_difference": -0.207, "mean_absolute_difference_as_percent_of_the_mean_size": 12.1, "mean_absolute_difference_in_changes_between_members_as_percent_of_their_mean_size": 6.5}, "TASK against r²SCAN+rVV10": {"on_each_member's_sign": {"agree": 3, "disagree": 0}, "on_each_pair's_order": {"agree": 3, "disagree": 0}, "mean_difference": 0.413, "mean_absolute_difference_as_percent_of_the_mean_size": 24.3, "mean_absolute_difference_in_changes_between_members_as_percent_of_their_mean_size": 30.6}}}, {"quantity": "the upward polarisation in the film's middle, as a share of the bulk's at the same strain, after relaxing from the upward state", "methods_and_checks": ["Each is a shorted, periodic stack at 0 K, relaxed in r²SCAN+rVV10 in VASP from one domain, with interfaces that the learned potential PET-MAD proposed. The other methods are single points on that structure. The electrodes are strained onto the film, by amounts and in cells that can differ between members. An alloy is one ordered arrangement. A stack with an electrode of pure Fe, Co or Ni has collinear spin, and any other has no spin, even if it's magnetic. The barriers' changes on switching also miss our mark. Eight are a mean of 0.7 eV (130%) from measured ones, which is worse than guessing no change. SrRuO₃'s screening length on BaTiO₃ is 2.1 and 3.4 times two measured ones. An electrode twice as thick moved two stacks' changes by 0.05 eV (14 and 10%). Faces of nearly the same energy can have very different barriers, and the search can miss a lower one. Between HfO₂, Hf₀.₅Zr₀.₅O₂ and ZrO₂ on one electrode, beyond the usual shift between those films, 30% of the barriers differed by over 0.25 eV (14% of their mean), and the worst by 2.5 eV, which can reverse the change on switching. So such a difference may come from the face that was found, and not from the film or electrode."], "members": [{"member": "HfO₂", "note": "Its cell has 79 Å², with an electrode strained by up to 2%. It has doubts on the k-mesh.", "r²SCAN+rVV10": 1.03}, {"member": "Hf₀.₅Zr₀.₅O₂", "note": "Its cell has 79 Å², with an electrode strained by up to 2%.", "r²SCAN+rVV10": 1.02}, {"member": "ZrO₂", "note": "Its cell has 80 Å², with an electrode strained by up to 3%.", "r²SCAN+rVV10": 0.94}]}, {"quantity": "the downward polarisation in the film's middle, as a share of the bulk's at the same strain, after relaxing from the downward state", "methods_and_checks": ["Each is a shorted, periodic stack at 0 K, relaxed in r²SCAN+rVV10 in VASP from one domain, with interfaces that the learned potential PET-MAD proposed. The other methods are single points on that structure. The electrodes are strained onto the film, by amounts and in cells that can differ between members. An alloy is one ordered arrangement. A stack with an electrode of pure Fe, Co or Ni has collinear spin, and any other has no spin, even if it's magnetic. The barriers' changes on switching also miss our mark. Eight are a mean of 0.7 eV (130%) from measured ones, which is worse than guessing no change. SrRuO₃'s screening length on BaTiO₃ is 2.1 and 3.4 times two measured ones. An electrode twice as thick moved two stacks' changes by 0.05 eV (14 and 10%). Faces of nearly the same energy can have very different barriers, and the search can miss a lower one. Between HfO₂, Hf₀.₅Zr₀.₅O₂ and ZrO₂ on one electrode, beyond the usual shift between those films, 30% of the barriers differed by over 0.25 eV (14% of their mean), and the worst by 2.5 eV, which can reverse the change on switching. So such a difference may come from the face that was found, and not from the film or electrode."], "members": [{"member": "HfO₂", "note": "Its cell has 79 Å², with an electrode strained by up to 2%. It has doubts on the k-mesh.", "r²SCAN+rVV10": 1.04}, {"member": "Hf₀.₅Zr₀.₅O₂", "note": "Its cell has 79 Å², with an electrode strained by up to 2%.", "r²SCAN+rVV10": 1.07}, {"member": "ZrO₂", "note": "Its cell has 80 Å², with an electrode strained by up to 3%.", "r²SCAN+rVV10": 1.09}]}, {"quantity": "the top electrode's electron barrier with the polarisation pointing away from it, less that with it pointing towards it, in eV", "methods_and_checks": ["Each is a shorted, periodic stack at 0 K, relaxed in r²SCAN+rVV10 in VASP from one domain, with interfaces that the learned potential PET-MAD proposed. The other methods are single points on that structure. The electrodes are strained onto the film, by amounts and in cells that can differ between members. An alloy is one ordered arrangement. A stack with an electrode of pure Fe, Co or Ni has collinear spin, and any other has no spin, even if it's magnetic. A barrier is the distance from the Fermi level to the film's band edge, extrapolated to its outermost cations along the straight line of the electrostatic potential at its middle's atoms, whose slope is the field. In a polar (001) fluorite that line is fitted with a tail from each face, which falls to 31% a plane, so its field is the one that the middle would have without the faces' distortions. A cubic electrode on a perovskite starts from one registry in both polarities, and otherwise each polarity has its own lowest interfaces. A change in their bonding can outweigh the imperfect screening, and reverse the sign. The barriers' changes on switching also miss our mark. Eight are a mean of 0.7 eV (130%) from measured ones, which is worse than guessing no change. SrRuO₃'s screening length on BaTiO₃ is 2.1 and 3.4 times two measured ones. An electrode twice as thick moved two stacks' changes by 0.05 eV (14 and 10%). Faces of nearly the same energy can have very different barriers, and the search can miss a lower one. Between HfO₂, Hf₀.₅Zr₀.₅O₂ and ZrO₂ on one electrode, beyond the usual shift between those films, 30% of the barriers differed by over 0.25 eV (14% of their mean), and the worst by 2.5 eV, which can reverse the change on switching. So such a difference may come from the face that was found, and not from the film or electrode."], "members": [{"member": "HfO₂", "note": "Its cell has 79 Å², with an electrode strained by up to 2%. It has doubts on the k-mesh.", "r²SCAN+rVV10": -0.01, "PBEsol": -0.06, "LDA": -0.07, "RPBE": -0.05, "TASK": 0.03}, {"member": "Hf₀.₅Zr₀.₅O₂", "note": "Its cell has 79 Å², with an electrode strained by up to 2%.", "r²SCAN+rVV10": -0.06, "PBEsol": -0.11, "LDA": -0.11, "RPBE": -0.11, "TASK": -0.03}, {"member": "ZrO₂", "note": "Its cell has 80 Å², with an electrode strained by up to 3%.", "r²SCAN+rVV10": 0.12, "PBEsol": 0.05, "LDA": 0.06, "RPBE": 0.05, "TASK": 0.17}], "agreement": {"margin": 0.05, "all methods": {"on_each_member's_sign": {"agree": 0, "disagree": 0, "too_close_to_tell": 3}, "on_each_pair's_order": {"agree": 2, "disagree": 0, "too_close_to_tell": 1}}, "PBEsol against r²SCAN+rVV10": {"on_each_member's_sign": {"agree": 1, "disagree": 0, "too_close_to_tell": 2}, "on_each_pair's_order": {"agree": 2, "disagree": 0, "too_close_to_tell": 1}, "mean_difference": -0.0567, "mean_absolute_difference_as_percent_of_the_mean_size": 89.5, "mean_absolute_difference_in_changes_between_members_as_percent_of_their_mean_size": 11.1}, "LDA against r²SCAN+rVV10": {"on_each_member's_sign": {"agree": 2, "disagree": 0, "too_close_to_tell": 1}, "on_each_pair's_order": {"agree": 2, "disagree": 0, "too_close_to_tell": 1}, "mean_difference": -0.0567, "mean_absolute_difference_as_percent_of_the_mean_size": 89.5, "mean_absolute_difference_in_changes_between_members_as_percent_of_their_mean_size": 5.6}, "RPBE against r²SCAN+rVV10": {"on_each_member's_sign": {"agree": 1, "disagree": 0, "too_close_to_tell": 2}, "on_each_pair's_order": {"agree": 2, "disagree": 0, "too_close_to_tell": 1}, "mean_difference": -0.0533, "mean_absolute_difference_as_percent_of_the_mean_size": 84.2, "mean_absolute_difference_in_changes_between_members_as_percent_of_their_mean_size": 16.7}, "TASK against r²SCAN+rVV10": {"on_each_member's_sign": {"agree": 1, "disagree": 0, "too_close_to_tell": 2}, "on_each_pair's_order": {"agree": 2, "disagree": 0, "too_close_to_tell": 1}, "mean_difference": 0.04, "mean_absolute_difference_as_percent_of_the_mean_size": 63.2, "mean_absolute_difference_in_changes_between_members_as_percent_of_their_mean_size": 11.1}}}, {"quantity": "the top electrode's effective screening length, in Å", "methods_and_checks": ["Each is a shorted, periodic stack at 0 K, relaxed in r²SCAN+rVV10 in VASP from one domain, with interfaces that the learned potential PET-MAD proposed. The other methods are single points on that structure. The electrodes are strained onto the film, by amounts and in cells that can differ between members. An alloy is one ordered arrangement. A stack with an electrode of pure Fe, Co or Ni has collinear spin, and any other has no spin, even if it's magnetic. A barrier is the distance from the Fermi level to the film's band edge, extrapolated to its outermost cations along the straight line of the electrostatic potential at its middle's atoms, whose slope is the field. In a polar (001) fluorite that line is fitted with a tail from each face, which falls to 31% a plane, so its field is the one that the middle would have without the faces' distortions. The effective screening length is ε₀ times the barrier's change on switching, over the displacement field's. A cubic electrode on a perovskite starts from one registry in both polarities, and otherwise each polarity has its own lowest interfaces. A change in their bonding can outweigh the imperfect screening, and reverse the sign. The barriers' changes on switching also miss our mark. Eight are a mean of 0.7 eV (130%) from measured ones, which is worse than guessing no change. SrRuO₃'s screening length on BaTiO₃ is 2.1 and 3.4 times two measured ones. An electrode twice as thick moved two stacks' changes by 0.05 eV (14 and 10%). Faces of nearly the same energy can have very different barriers, and the search can miss a lower one. Between HfO₂, Hf₀.₅Zr₀.₅O₂ and ZrO₂ on one electrode, beyond the usual shift between those films, 30% of the barriers differed by over 0.25 eV (14% of their mean), and the worst by 2.5 eV, which can reverse the change on switching. So such a difference may come from the face that was found, and not from the film or electrode."], "members": [{"member": "HfO₂", "note": "Its cell has 79 Å², with an electrode strained by up to 2%. It has doubts on the k-mesh.", "r²SCAN+rVV10": -0.001}, {"member": "Hf₀.₅Zr₀.₅O₂", "note": "Its cell has 79 Å², with an electrode strained by up to 2%.", "r²SCAN+rVV10": -0.005}, {"member": "ZrO₂", "note": "Its cell has 80 Å², with an electrode strained by up to 3%.", "r²SCAN+rVV10": 0.009}]}, {"quantity": "the built-in voltage, as the top's electron barrier less the bottom's at no displacement field, in V", "methods_and_checks": ["Each is a shorted, periodic stack at 0 K, relaxed in r²SCAN+rVV10 in VASP from one domain, with interfaces that the learned potential PET-MAD proposed. The other methods are single points on that structure. The electrodes are strained onto the film, by amounts and in cells that can differ between members. An alloy is one ordered arrangement. A stack with an electrode of pure Fe, Co or Ni has collinear spin, and any other has no spin, even if it's magnetic. A barrier is the distance from the Fermi level to the film's band edge, extrapolated to its outermost cations along the straight line of the electrostatic potential at its middle's atoms, whose slope is the field. In a polar (001) fluorite that line is fitted with a tail from each face, which falls to 31% a plane, so its field is the one that the middle would have without the faces' distortions. The four built-in voltages that we checked against measurements were a mean of 1.3 V (about 190%) off, and two had the wrong sign. Faces of nearly the same energy can have very different barriers, and the search can miss a lower one. Between HfO₂, Hf₀.₅Zr₀.₅O₂ and ZrO₂ on one electrode, beyond the usual shift between those films, 30% of the barriers differed by over 0.25 eV (14% of their mean), and the worst by 2.5 eV, which can reverse the change on switching. So such a difference may come from the face that was found, and not from the film or electrode."], "members": [{"member": "HfO₂", "note": "Its cell has 79 Å², with an electrode strained by up to 2%. It has doubts on the k-mesh.", "r²SCAN+rVV10": -0.02, "PBEsol": -0.03, "LDA": -0.01, "RPBE": -0.02, "TASK": 0.0}, {"member": "Hf₀.₅Zr₀.₅O₂", "note": "Its cell has 79 Å², with an electrode strained by up to 2%.", "r²SCAN+rVV10": -0.11, "PBEsol": -0.1, "LDA": -0.09, "RPBE": -0.11, "TASK": -0.1}, {"member": "ZrO₂", "note": "Its cell has 80 Å², with an electrode strained by up to 3%.", "r²SCAN+rVV10": -0.33, "PBEsol": -0.3, "LDA": -0.29, "RPBE": -0.31, "TASK": -0.34}], "agreement": {"margin": 0.05, "all methods": {"on_each_member's_sign": {"agree": 2, "disagree": 0, "too_close_to_tell": 1}, "on_each_pair's_order": {"agree": 3, "disagree": 0}}, "PBEsol against r²SCAN+rVV10": {"on_each_member's_sign": {"agree": 2, "disagree": 0, "too_close_to_tell": 1}, "on_each_pair's_order": {"agree": 3, "disagree": 0}, "mean_difference": 0.01, "mean_absolute_difference_as_percent_of_the_mean_size": 10.9, "mean_absolute_difference_in_changes_between_members_as_percent_of_their_mean_size": 12.9}, "LDA against r²SCAN+rVV10": {"on_each_member's_sign": {"agree": 2, "disagree": 0, "too_close_to_tell": 1}, "on_each_pair's_order": {"agree": 3, "disagree": 0}, "mean_difference": 0.0233, "mean_absolute_difference_as_percent_of_the_mean_size": 15.2, "mean_absolute_difference_in_changes_between_members_as_percent_of_their_mean_size": 9.7}, "RPBE against r²SCAN+rVV10": {"on_each_member's_sign": {"agree": 2, "disagree": 0, "too_close_to_tell": 1}, "on_each_pair's_order": {"agree": 3, "disagree": 0}, "mean_difference": 0.00667, "mean_absolute_difference_as_percent_of_the_mean_size": 4.3, "mean_absolute_difference_in_changes_between_members_as_percent_of_their_mean_size": 6.5}, "TASK against r²SCAN+rVV10": {"on_each_member's_sign": {"agree": 2, "disagree": 0, "too_close_to_tell": 1}, "on_each_pair's_order": {"agree": 3, "disagree": 0}, "mean_difference": 0.00667, "mean_absolute_difference_as_percent_of_the_mean_size": 8.7, "mean_absolute_difference_in_changes_between_members_as_percent_of_their_mean_size": 9.7}}}, {"quantity": "the energy polarised upwards less downwards, in J/m²", "methods_and_checks": ["Each is a shorted, periodic stack at 0 K, relaxed in r²SCAN+rVV10 in VASP from one domain, with interfaces that the learned potential PET-MAD proposed. The other methods are single points on that structure. The electrodes are strained onto the film, by amounts and in cells that can differ between members. An alloy is one ordered arrangement. A stack with an electrode of pure Fe, Co or Ni has collinear spin, and any other has no spin, even if it's magnetic. These energies have no measured values to be checked against. Faces of nearly the same energy can have very different barriers, and the search can miss a lower one. Between HfO₂, Hf₀.₅Zr₀.₅O₂ and ZrO₂ on one electrode, beyond the usual shift between those films, 30% of the barriers differed by over 0.25 eV (14% of their mean), and the worst by 2.5 eV, which can reverse the change on switching. So such a difference may come from the face that was found, and not from the film or electrode."], "members": [{"member": "HfO₂", "note": "Its cell has 79 Å², with an electrode strained by up to 2%. It has doubts on the k-mesh.", "r²SCAN+rVV10": 0.06, "PBEsol": 0.05, "LDA": 0.03, "RPBE": 0.13}, {"member": "Hf₀.₅Zr₀.₅O₂", "note": "Its cell has 79 Å², with an electrode strained by up to 2%.", "r²SCAN+rVV10": 0.06, "PBEsol": 0.03, "LDA": -0.01, "RPBE": 0.11}, {"member": "ZrO₂", "note": "Its cell has 80 Å², with an electrode strained by up to 3%.", "r²SCAN+rVV10": 0.09, "PBEsol": 0.09, "LDA": 0.04, "RPBE": 0.2}], "agreement": {"margin": 0.03, "all methods": {"on_each_member's_sign": {"agree": 1, "disagree": 0, "too_close_to_tell": 2}, "on_each_pair's_order": {"agree": 0, "disagree": 0, "too_close_to_tell": 3}}, "PBEsol against r²SCAN+rVV10": {"on_each_member's_sign": {"agree": 2, "disagree": 0, "too_close_to_tell": 1}, "on_each_pair's_order": {"agree": 0, "disagree": 0, "too_close_to_tell": 3}, "mean_difference": -0.0133, "mean_absolute_difference_as_percent_of_the_mean_size": 19.0, "mean_absolute_difference_in_changes_between_members_as_percent_of_their_mean_size": null}, "LDA against r²SCAN+rVV10": {"on_each_member's_sign": {"agree": 1, "disagree": 0, "too_close_to_tell": 2}, "on_each_pair's_order": {"agree": 0, "disagree": 0, "too_close_to_tell": 3}, "mean_difference": -0.05, "mean_absolute_difference_as_percent_of_the_mean_size": 71.4, "mean_absolute_difference_in_changes_between_members_as_percent_of_their_mean_size": null}, "RPBE against r²SCAN+rVV10": {"on_each_member's_sign": {"agree": 3, "disagree": 0}, "on_each_pair's_order": {"agree": 0, "disagree": 0, "too_close_to_tell": 3}, "mean_difference": 0.0767, "mean_absolute_difference_as_percent_of_the_mean_size": 109.5, "mean_absolute_difference_in_changes_between_members_as_percent_of_their_mean_size": null}}}, {"quantity": "the energy of the change, with the film polarised upwards, in eV for each atom or OH added, removed or replaced, against the gases' molecules", "methods_and_checks": ["Each is a shorted, periodic stack at 0 K, relaxed in r²SCAN+rVV10 in VASP from one domain, with interfaces that the learned potential PET-MAD proposed. The other methods are single points on that structure. The electrodes are strained onto the film, by amounts and in cells that can differ between members. An alloy is one ordered arrangement. A stack with an electrode of pure Fe, Co or Ni has collinear spin, and any other has no spin, even if it's magnetic. These energies have no measured values to be checked against. Faces of nearly the same energy can have very different barriers, and the search can miss a lower one. Between HfO₂, Hf₀.₅Zr₀.₅O₂ and ZrO₂ on one electrode, beyond the usual shift between those films, 30% of the barriers differed by over 0.25 eV (14% of their mean), and the worst by 2.5 eV, which can reverse the change on switching. So such a difference may come from the face that was found, and not from the film or electrode."], "members": [{"member": "HfO₂", "note": "Its cell has 79 Å², with an electrode strained by up to 2%. It has doubts on the k-mesh.", "r²SCAN+rVV10": -4.62, "PBEsol": -4.35, "LDA": -4.99, "RPBE": -3.42}, {"member": "Hf₀.₅Zr₀.₅O₂", "note": "Its cell has 79 Å², with an electrode strained by up to 2%.", "r²SCAN+rVV10": -4.55, "PBEsol": -4.31, "LDA": -4.95, "RPBE": -3.46}, {"member": "ZrO₂", "note": "Its cell has 80 Å², with an electrode strained by up to 3%.", "r²SCAN+rVV10": -4.52, "PBEsol": -4.27, "LDA": -4.92, "RPBE": -3.35}], "agreement": {"margin": 0.05, "all methods": {"on_each_member's_sign": {"agree": 3, "disagree": 0}, "on_each_pair's_order": {"agree": 1, "disagree": 0, "too_close_to_tell": 2}}, "PBEsol against r²SCAN+rVV10": {"on_each_member's_sign": {"agree": 3, "disagree": 0}, "on_each_pair's_order": {"agree": 1, "disagree": 0, "too_close_to_tell": 2}, "mean_difference": 0.253, "mean_absolute_difference_as_percent_of_the_mean_size": 5.6, "mean_absolute_difference_in_changes_between_members_as_percent_of_their_mean_size": 30.0}, "LDA against r²SCAN+rVV10": {"on_each_member's_sign": {"agree": 3, "disagree": 0}, "on_each_pair's_order": {"agree": 1, "disagree": 0, "too_close_to_tell": 2}, "mean_difference": -0.39, "mean_absolute_difference_as_percent_of_the_mean_size": 8.5, "mean_absolute_difference_in_changes_between_members_as_percent_of_their_mean_size": 30.0}, "RPBE against r²SCAN+rVV10": {"on_each_member's_sign": {"agree": 3, "disagree": 0}, "on_each_pair's_order": {"agree": 1, "disagree": 0, "too_close_to_tell": 2}, "mean_difference": 1.15, "mean_absolute_difference_as_percent_of_the_mean_size": 25.3, "mean_absolute_difference_in_changes_between_members_as_percent_of_their_mean_size": 110.0}}}, {"quantity": "the energy of the change, with the film polarised downwards, in eV for each atom or OH added, removed or replaced, against the gases' molecules", "methods_and_checks": ["Each is a shorted, periodic stack at 0 K, relaxed in r²SCAN+rVV10 in VASP from one domain, with interfaces that the learned potential PET-MAD proposed. The other methods are single points on that structure. The electrodes are strained onto the film, by amounts and in cells that can differ between members. An alloy is one ordered arrangement. A stack with an electrode of pure Fe, Co or Ni has collinear spin, and any other has no spin, even if it's magnetic. These energies have no measured values to be checked against. Faces of nearly the same energy can have very different barriers, and the search can miss a lower one. Between HfO₂, Hf₀.₅Zr₀.₅O₂ and ZrO₂ on one electrode, beyond the usual shift between those films, 30% of the barriers differed by over 0.25 eV (14% of their mean), and the worst by 2.5 eV, which can reverse the change on switching. So such a difference may come from the face that was found, and not from the film or electrode."], "members": [{"member": "HfO₂", "note": "Its cell has 79 Å², with an electrode strained by up to 2%. It has doubts on the k-mesh.", "r²SCAN+rVV10": -4.72, "PBEsol": -4.43, "LDA": -5.03, "RPBE": -3.63}, {"member": "Hf₀.₅Zr₀.₅O₂", "note": "Its cell has 79 Å², with an electrode strained by up to 2%.", "r²SCAN+rVV10": -4.65, "PBEsol": -4.36, "LDA": -4.93, "RPBE": -3.64}, {"member": "ZrO₂", "note": "Its cell has 80 Å², with an electrode strained by up to 3%.", "r²SCAN+rVV10": -4.66, "PBEsol": -4.41, "LDA": -4.99, "RPBE": -3.68}], "agreement": {"margin": 0.05, "all methods": {"on_each_member's_sign": {"agree": 3, "disagree": 0}, "on_each_pair's_order": {"agree": 0, "disagree": 0, "too_close_to_tell": 3}}, "PBEsol against r²SCAN+rVV10": {"on_each_member's_sign": {"agree": 3, "disagree": 0}, "on_each_pair's_order": {"agree": 1, "disagree": 0, "too_close_to_tell": 2}, "mean_difference": 0.277, "mean_absolute_difference_as_percent_of_the_mean_size": 5.9, "mean_absolute_difference_in_changes_between_members_as_percent_of_their_mean_size": null}, "LDA against r²SCAN+rVV10": {"on_each_member's_sign": {"agree": 3, "disagree": 0}, "on_each_pair's_order": {"agree": 1, "disagree": 0, "too_close_to_tell": 2}, "mean_difference": -0.307, "mean_absolute_difference_as_percent_of_the_mean_size": 6.6, "mean_absolute_difference_in_changes_between_members_as_percent_of_their_mean_size": null}, "RPBE against r²SCAN+rVV10": {"on_each_member's_sign": {"agree": 3, "disagree": 0}, "on_each_pair's_order": {"agree": 0, "disagree": 0, "too_close_to_tell": 3}, "mean_difference": 1.03, "mean_absolute_difference_as_percent_of_the_mean_size": 22.0, "mean_absolute_difference_in_changes_between_members_as_percent_of_their_mean_size": null}}}]}